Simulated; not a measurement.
{"formula": "ZnAu2(CN)8·8H2O", "space_group": "P-1", "property": "spin–orbit splittings at the band edges", "method": {"name": "r²SCAN with spin–orbit coupling", "program": "dft", "known_error": "In our tests on 11 semiconductors with no atom heavier than tellurium, r²SCAN's split-off energies were typically 5% under the measured ones (in Carrier and Wei, arXiv:cond-mat/0403409), while its gaps are usually too narrow, and its spin splittings have had only one test against measurement (Sakano et al., arXiv:1205.3005)."}, "notes": ["The bands, and so the gap, were made self-consistent with spin–orbit coupling, with no atom moved.", "The crystal has an inversion, which with time reversal keeps every level twofold, so no band's spins are split.", "Coordinates of k are in the reciprocal axes of the conventional cell.", "The remaining notes are on the crystal's structure and ground state.", "In our tests on compounds of Rh, Ir, Pd, Pt or Au with oxygen or a halogen, the gap in r²SCAN+rVV10 was typically 30 to 50% narrower than HSE06's, which may itself be too wide."], "values": {"r²SCAN_gap_without_the_coupling_eV": 3.99, "r²SCAN_gap_with_the_coupling_eV": 4.0, "valence_top_at": "zone-boundary point k = (−0.5, 0.5, 0.5)", "conduction_bottom_at": "zone-boundary point k = (0.5, 0, 0)", "valence_spin_splitting_meV": 0, "valence_spin_splitting_coefficient_α_eV_Å": 0, "conduction_spin_splitting_meV": 0, "conduction_spin_splitting_coefficient_α_eV_Å": 0}, "structure": {"cell": {"a": 6.369, "b": 8.289, "c": 10.159, "alpha": 93.61, "beta": 104.9, "gamma": 99.47}, "sites": [["Zn", "1a", 0, 0, 0], ["Au", "1f", 0.5, 0, 0.5], ["Au", "1g", 0, 0.5, 0.5], ["C", "2i", 0.01, 0.4241, 0.6832], ["C", "2i", 0.0967, 0.7309, 0.5893], ["C", "2i", 0.3233, 0.0063, 0.3081], ["C", "2i", 0.4531, 0.2246, 0.5519], ["O", "2i", 0.0151, 0.2547, 0.0304], ["O", "2i", 0.2613, 0.0285, 0.9123], ["O", "2i", 0.3974, 0.4476, 0.163], ["O", "2i", 0.4154, 0.7034, 0.0027], ["N", "2i", 0.0215, 0.3826, 0.7906], ["N", "2i", 0.1523, 0.8645, 0.642], ["N", "2i", 0.2242, 0.0099, 0.1966], ["N", "2i", 0.4291, 0.3553, 0.5834], ["H", "2i", 0.0195, 0.3016, 0.9439], ["H", "2i", 0.1461, 0.3202, 0.0986], ["H", "2i", 0.2307, -0.0051, 0.8148], ["H", "2i", 0.2672, 0.7299, 0.9752], ["H", "2i", 0.3834, 0.1248, 0.9384], ["H", "2i", 0.4051, 0.6181, 0.0651], ["H", "2i", 0.4702, 0.4932, 0.2576], ["H", "2i", 0.4975, 0.3906, 0.1259]], "relaxed_in": "r²SCAN+rVV10", "starting_structure": "a measured one from the Crystallography Open Database"}, "ground_state": {"method": "r²SCAN+rVV10", "program": "dft", "energy_above_hull_meV_per_atom": 298, "magnetic_order": "none"}, "notes_on_the_results": {"notes": ["Without the coupling, neither edge is a threefold level that lies clear of the other bands, so no split-off energy is given.", "The remaining notes are on the crystal's structure and ground state.", "Its volume ends 6% smaller than in the measured structure from which it began. The calculation leaves out thermal and zero-point expansion."]}, "run_times": {"this_property": ["r²SCAN single point, 2 runs (43 atoms): 9 s (24 k-points) and 25 s (90 k-points) on 16 vCPUs (AMD EPYC).", "r²SCAN single point with band energies, 3 runs (43 atoms, 24 k-points): from 15 s (bands at 30 k-points) to 24 s (bands at 62 k-points) on 16 vCPUs (AMD EPYC), summing to 63 s.", "r²SCAN+SOC single point with band energies (43 atoms, 24 k-points, with a search for the band edges over many further k-points): 35 s on 16 vCPUs (AMD EPYC).", "Together these used 35 vCPU-minutes."]}}